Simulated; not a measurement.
{"formula": "Pb3ZrTi2O9", "space_group": "Cm", "property": "second-order optical susceptibility", "method": {"name": "r²SCAN perturbation theory to third order, for the electrons at low frequency with the ions held", "program": "The DFT code, with our own scripts for the figures over directions", "known_error": "In our tests on 17 crystals with gaps over 1.5 eV in r²SCAN, a main entry was typically 15% from the one measured with infrared light and at worst 3 times it, in NaNO₂, and small entries were far rougher."}, "notes": ["The response has local fields but no excitons, and keeps r²SCAN's own gap, which is about 2.8 eV on its k-mesh, though a mesh can miss the band edges.", "d is half of χ⁽²⁾, in Voigt's notation with x along a, y along b and z normal to both. Symmetry, and Kleinman's at low frequency, gives the entries that aren't listed, and all change sign in the inverted crystal.", "A powder's d is Kurtz and Perry's root mean square over orientations, which ignores phase matching. The largest d is a size, without its sign.", "Where a cation has a lone pair, as Pb, Bi and Sn can, r²SCAN can greatly overstate the polar distortion, as it did in PbTiO₃ and Sn₂P₂S₆.", "The tests that give the known error had no compound of Pb.", "The values leave out spin–orbit coupling.", "The remaining notes are on the crystal's structure and ground state.", "The gap in r²SCAN is typically 20 to 30% too narrow, by our tests."], "structure": {"cell": {"a": 10.276, "b": 5.604, "c": 7.035, "beta": 94.12}, "sites": [["Pb", "2a", 0, 0, 0], ["Pb", "2a", 0.3231, 0, 0.6337], ["Pb", "2a", 0.6577, 0, 0.3081], ["Zr", "2a", 0.6818, 0, 0.8039], ["Ti", "2a", 0.0066, 0, 0.4733], ["Ti", "2a", 0.3522, 0, 0.1323], ["O", "2a", 0.2168, 0, 0.275], ["O", "2a", 0.5385, 0, 0.9697], ["O", "2a", 0.8699, 0, 0.6121], ["O", "4b", 0.1232, 0.2377, 0.6052], ["O", "4b", 0.2997, 0.2449, 0.9496], ["O", "4b", 0.4615, 0.2527, 0.2828]], "relaxed_in": "r²SCAN", "starting_structure": "a calculated one from the Alexandria database"}, "values": {"powder_d_pm_per_V": 13.6, "largest_d_with_pump_and_harmonic_polarised_alike_pm_per_V": 17.5, "light_polarised_for_that_d": "at θ = 67° from z and φ = 0° from x", "d_pm_per_V": {"d33": -12.6, "d12": 11.8, "d11": 11.1, "d31": 8.85, "d32": -8.23, "d13": 1.88}, "refractive_indices_for_light_polarised": {"at θ = 76° from z and φ = 180° from x": 2.394, "at θ = 14° from z and φ = 0° from x": 2.465, "along b": 2.465}, "miller_ratio_pm_per_V": 0.111}, "ground_state": {"method": "r²SCAN", "program": "dft", "energy_above_hull_meV_per_atom": 20, "magnetic_order": "none"}, "notes_on_the_results": {"notes": ["Miller's ratio is the powder's d over the cube of the mean linear susceptibility. The run bounds its own numerical error at 0.02 pm/V in an entry of d."]}, "run_times": {"this_property": ["r²SCAN DFPT Raman tensors and χ⁽²⁾ with their ground state (15 atoms, 3×3×3 k-mesh, 4×4×4 k-mesh for the density and further k-points of its own for the field's response): 2.9 min on 16 vCPUs (AMD EPYC)."]}}